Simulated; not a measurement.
{"formula": "K2LiSrBr5", "space_group": "Cmc2_1", "property": "electric field gradients and quadrupole couplings", "method": {"name": "r²SCAN+rVV10", "program": "dft", "known_error": "In our tests on 74 crystals, 83 quadrupole couplings of various elements lay typically 10% from the measured ones, and within 25% four times in five, though small ones can be far off."}, "notes": ["The gradients are for atoms at rest. Vzz is the tensor's principal value of largest size. A coupling is the size of eQVzz/h, for the isotope's tabulated quadrupole moment Q (Stone, IAEA, INDC(NDS)-0833, 2021). A site's number counts its element's sites in the structure's order.", "The remaining notes are on the crystal's structure and ground state.", "The gap of a halide in r²SCAN+rVV10 is typically 25 to 35% too narrow, by our tests."], "caution": "Some of these results are doubtful; see the notes after them.", "values": {"sites": {"K1": {"Vzz_1e21_V_per_m2": 1.01, "asymmetry": 0.51, "isotope": "39K", "quadrupole_coupling_size_MHz": 1.47, "highest_NQR_line_MHz": 0.764}, "K2": {"Vzz_1e21_V_per_m2": 1.04, "asymmetry": 0.71, "isotope": "39K", "quadrupole_coupling_size_MHz": 1.51, "highest_NQR_line_MHz": 0.817}, "Li": {"Vzz_1e21_V_per_m2": 0.115, "asymmetry": 0.33, "isotope": "7Li", "quadrupole_coupling_size_MHz": 0.111, "highest_NQR_line_MHz": 0.057}, "Sr": {"Vzz_1e21_V_per_m2": -2.42, "asymmetry": 0.93, "isotope": "87Sr", "quadrupole_coupling_size_MHz": 17.8, "highest_NQR_line_MHz": 2.75}, "Br1": {"Vzz_1e21_V_per_m2": -4.47, "asymmetry": 0.74, "Vzz_axis": "along c", "isotope": "79Br", "quadrupole_coupling_size_MHz": 33.3, "highest_NQR_line_MHz": 18.1}, "Br2": {"Vzz_1e21_V_per_m2": -5.26, "asymmetry": 0.53, "Vzz_axis": "at 83° to its shortest bond (to Sr)", "isotope": "79Br", "quadrupole_coupling_size_MHz": 39.2, "highest_NQR_line_MHz": 20.5}, "Br3": {"Vzz_1e21_V_per_m2": -1.09, "asymmetry": 0.38, "Vzz_axis": "at 12° to its shortest bond (to Li)", "isotope": "79Br", "quadrupole_coupling_size_MHz": 8.14, "highest_NQR_line_MHz": 4.16}, "Br4": {"Vzz_1e21_V_per_m2": -1.38, "asymmetry": 0.49, "Vzz_axis": "along a", "isotope": "79Br", "quadrupole_coupling_size_MHz": 10.3, "highest_NQR_line_MHz": 5.34}, "Br5": {"Vzz_1e21_V_per_m2": 1.31, "asymmetry": 0.27, "Vzz_axis": "along c", "isotope": "79Br", "quadrupole_coupling_size_MHz": 9.78, "highest_NQR_line_MHz": 4.95}}}, "structure": {"cell": {"a": 4.458, "b": 18.723, "c": 13.531}, "sites": [["K", "4a", 0, 0.104, 0], ["K", "4a", 0, 0.1236, 0.3528], ["Li", "4a", 0, 0.4566, 0.2533], ["Sr", "4a", 0, 0.2008, 0.658], ["Br", "4a", 0, 0.0392, 0.6652], ["Br", "4a", 0, 0.2894, 1.0059], ["Br", "4a", 0, 0.3155, 0.3108], ["Br", "4a", 0, 0.3591, 0.6749], ["Br", "4a", 0, 0.4927, 0.9182]], "relaxed_in": "r²SCAN+rVV10", "starting_structure": "a calculated one from the Alexandria database"}, "ground_state": {"method": "r²SCAN+rVV10", "program": "dft", "energy_above_hull_meV_per_atom": 20, "magnetic_order": "none"}, "notes_on_the_results": {"notes": ["By Löwdin's projections, Br1's p orbital along the axis of Vzz holds 1.90 electrons, and the two across it 1.87 each on average; Br2's p orbital along the axis of Vzz holds 1.88 electrons, and the two across it 1.83 each on average; Br4's p orbital along the axis of Vzz holds 1.90 electrons, and the two across it 1.88 each on average. These counts move charge from anions to cations, so they compare only between sites with like neighbours, and to about 0.03 electron. In our tests an imbalance of under 0.2 electron followed the gradient poorly.", "Where the asymmetry is near 1, Vzz's sign and axis say little."]}, "run_times": {"this_property": ["r²SCAN+rVV10 single point with electric field gradients (18 atoms, 80 k-points): 25 s on 16 vCPUs (Intel Xeon).", "r²SCAN+rVV10 single point (18 atoms, 80 k-points): 13 s on 16 vCPUs (AMD EPYC).", "Together these used 10 vCPU-minutes."]}}